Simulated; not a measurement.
{"material": "amorphous Sb₃₆Ge₂₄Te₄₀", "family": "selector and phase-change alloys", "design": {"base": "Ge", "second": "Te", "second_percent": 40, "third": "Sb", "third_percent": 36, "fourth": null, "fourth_percent": 0}, "nominal_atomic_percent": {"Ge": 24.0, "Sb": 36.0, "Te": 40.0}, "method": "One cell of this glass, which learned potentials quenched from the melt and DFT then relaxed. One cell's values scatter about the glass's. The melts were cooled under a load, which was chosen to bring six trial glasses near their measured densities. So fast a quench leaves more disorder than a real glass has, and the composition may really crystallise or unmix. VASP then calculated the cells in r²SCAN+rVV10 at one k-point, without spin. A cell counts as relaxed if no force is over 0.15 eV/Å. A learned potential proposes how the ions follow a strain or a field, and directions in which it slides are pinned. That can leave one cell's modulus a fifth too high. The moduli are Voigt's averages, an upper bound. Neighbours are counted within 0.4 Å of the sum of their covalent radii but not across four-membered rings, and their means are over the atoms. The mean bond length averages each kind of bond's median. The formation energy is from the elements' crystals and molecules, whose runs had their own cutoff and k-meshes, with no correction. The electrons' responses are plain r²SCAN's. The spectrum is of independent electrons on a finer mesh, with the empty bands raised by HSE06's shift. Tauc's line is fitted where α is 100,000 to 400,000 per cm. The index is at 1550 nm, from that spectrum alone. The index leaves out the defects' absorption, below the Tauc gap or under 0.25 eV in r²SCAN. A nearly gapless cell's index can be a fifth from the others'.", "check_against_measurements": {"summary": "Against measurements on chalcogenide films and glasses, this method's mean error, and its root-mean-square error in a change, were: density 3% low and 4% (32 cases, and 1 with no value); Young's modulus 14% low and 20% (32 cases); index 7% high and 11% (18 cases); dielectric constant κ 4% high and 24% (8 cases, and 2 with no value); Tauc gap 22% low and 29% (27 cases). Over amorphous materials of all sorts, they were 1% high and 2% for 50 bond lengths, and 1% high and 13% for 53 coordination numbers. Between like materials the Tauc gap did no better than predicting no change. There were too few cases to judge dielectric constant κ. No formation energy or thermal conductivity was compared.", "properties": {"density": {"bar": "met", "least_change_taken_as_resolved": "10%"}, "Young's modulus": {"bar": "missed, with an error in a change of 20%, against a bar of 13% and 44% for predicting no change", "least_change_taken_as_resolved": "22%"}, "refractive index": {"bar": "missed, with an error in a change of 11%, against a bar of 3.5% and 22% for predicting no change", "least_change_taken_as_resolved": "13%"}, "mean bond length": {"bar": "missed, with an error in a change of 2.7% among films, against a bar of 2% and 22% for predicting no change", "least_change_taken_as_resolved": "4%"}, "mean coordination number": {"bar": "missed, with an error in a change of 13% (15% among films), against a bar of 10% and 69% for predicting no change", "least_change_taken_as_resolved": "17%"}}, "failed": {"Tauc gap, between like materials": "an error in a change of 29%, against a bar of 9% and 24% for predicting no change"}}, "doubts": ["Its gap in r²SCAN is under 0.25 eV on the spectrum's finer mesh, and defect levels often inflate such a cell's ε∞, which here is 26.4."], "atoms_in_the_cell": {"Ge": 24, "Sb": 36, "Te": 40}, "density_g_per_cm3": 5.795, "youngs_modulus_gpa": 27.743, "mean_coordination": 2.86, "mean_bond_length_angstrom": 2.808, "formation_energy_ev_per_atom": 0.068, "refractive_index": 5.469, "tauc_gap_ev": 0.309, "bulk_modulus_gpa": 20.041, "shear_modulus_gpa": 10.929, "electronic_dielectric_constant": 26.365, "hse06_gap_between_levels_at_gamma_ev": 0.624, "failures": [], "structure_from_the_learned_potential": {"cubic_cell_side_angstrom": 14.622, "positions_angstrom": {"Ge": [[6.537, 1.572, 1.581], [11.221, 8.249, 7.305], [3.104, 10.914, 7.474], [13.776, 12.722, 9.718], [7.495, 11.082, 6.149], [4.073, 0.694, 9.722], [3.157, 8.65, 10.804], [5.924, 14.335, 4.677], [6.262, 4.036, 5.316], [5.884, 13.55, 9.266], [7.103, 10.786, 11.412], [4.287, 1.179, 6.026], [13.679, 11.864, 7.3], [6.917, 14.242, 12.969], [14.497, 0.103, 1.044], [14.429, 11.668, 13.426], [10.902, 9.849, 11.072], [6.88, 12.068, 1.209], [3.477, 14.425, 13.492], [6.141, 8.528, 8.378], [2.436, 3.33, 2.757], [13.006, 4.217, 9.489], [8.312, 1.007, 14.6], [13.523, 13.719, 5.63]], "Sb": [[1.357, 6.569, 11.244], [13.115, 8.378, 11.598], [6.1, 9.534, 2.133], [12.782, 10.004, 4.252], [12.783, 2.413, 4.11], [12.328, 2.145, 0.892], [13.635, 12.608, 3.233], [9.272, 3.056, 7.424], [9.042, 5.736, 10.107], [7.444, 5.444, 0.965], [8.79, 8.477, 1.899], [2.452, 10.286, 2.128], [9.542, 12.251, 14.487], [0.634, 5.416, 8.659], [0.508, 9.996, 6.012], [1.237, 6.961, 14.526], [0.035, 8.73, 1.83], [5.73, 4.887, 11.308], [11.954, 6.801, 4.249], [11.637, 6.563, 1.329], [10.248, 10.925, 2.307], [0.307, 0.986, 11.84], [12.979, 4.37, 12.196], [11.376, 2.065, 12.711], [10.097, 4.125, 1.805], [4.765, 4.725, 8.609], [13.944, 4.869, 0.784], [2.989, 4.417, 12.193], [3.472, 6.174, 1.686], [1.635, 12.019, 4.261], [5.231, 7.775, 14.609], [10.676, 4.237, 4.666], [5.14, 8.479, 5.062], [11.018, 5.238, 8.065], [10.744, 0.716, 8.109], [0.35, 1.347, 5.841]], "Te": [[1.718, 12.543, 0.339], [1.677, 0.766, 3.327], [5.865, 2.16, 7.997], [5.755, 7.764, 11.004], [8.115, 13.419, 10.789], [8.805, 2.775, 10.22], [1.564, 1.853, 14.264], [8.89, 3.305, 13.462], [11.29, 10.966, 6.548], [3.458, 3.622, 5.295], [13.592, 8.121, 8.726], [13.339, 1.69, 8.779], [9.324, 7.846, 4.625], [11.12, 0.078, 5.359], [5.436, 11.98, 13.332], [11.177, 12.209, 10.015], [0.329, 10.592, 11.045], [5.295, 3.591, 0.512], [7.098, 6.067, 7.523], [2.234, 13.602, 11.153], [10.226, 0.21, 1.589], [2.099, 3.015, 9.869], [7.49, 1.904, 4.002], [3.136, 9.406, 13.429], [4.821, 11.388, 5.391], [4.657, 11.265, 9.65], [0.106, 4.656, 3.525], [2.604, 7.777, 3.932], [12.979, 13.802, 13.202], [6.194, 5.973, 3.451], [10.842, 6.215, 12.419], [12.838, 9.958, 0.009], [2.576, 14.33, 7.327], [8.236, 12.342, 3.806], [5.305, 1.541, 12.121], [7.463, 13.656, 7.105], [3.548, 8.123, 7.584], [4.945, 14.134, 1.819], [9.115, 9.679, 13.08], [9.368, 8.762, 9.255]]}}, "structure_relaxed_by_dft": {"cubic_cell_side_angstrom": 14.764, "positions_angstrom": {"Ge": [[6.407, 1.507, 1.682], [11.409, 8.398, 7.382], [3.17, 11.213, 7.506], [13.92, 12.944, 9.913], [7.575, 11.179, 6.098], [4.053, 0.636, 9.719], [3.063, 8.731, 10.959], [5.999, 14.417, 4.686], [6.367, 4.046, 5.342], [6.033, 13.644, 9.344], [7.205, 10.97, 11.531], [4.263, 1.094, 6.016], [13.959, 12.193, 7.442], [6.937, 14.335, 13.113], [14.612, 0.135, 1.049], [14.519, 11.737, 13.637], [11.026, 9.913, 11.213], [7.09, 12.196, 1.173], [3.511, 14.71, 13.698], [6.175, 8.607, 8.539], [2.496, 3.404, 2.717], [13.031, 4.295, 9.49], [8.228, 0.906, 0.116], [13.688, 14.071, 5.782]], "Sb": [[1.331, 6.561, 11.308], [13.337, 8.454, 11.712], [6.337, 9.669, 2.157], [12.949, 10.316, 4.376], [13.04, 2.455, 4.034], [12.38, 2.19, 0.773], [13.738, 12.936, 3.358], [9.266, 3.183, 7.494], [9.099, 5.868, 10.232], [7.445, 5.377, 0.944], [8.981, 8.542, 2.105], [2.373, 10.378, 2.088], [9.758, 12.225, 14.607], [0.566, 5.479, 8.71], [0.656, 10.341, 6.067], [1.384, 6.949, 14.667], [0.085, 8.659, 1.841], [5.703, 4.87, 11.379], [12.203, 6.885, 4.276], [11.729, 6.585, 1.381], [10.434, 11.033, 2.388], [0.178, 0.668, 11.795], [13.035, 4.22, 12.212], [11.267, 2.008, 12.819], [10.223, 4.124, 1.905], [4.78, 4.728, 8.649], [14.08, 4.929, 0.786], [2.942, 4.365, 12.223], [3.643, 6.236, 1.768], [1.654, 12.239, 4.153], [5.461, 7.79, 0.066], [10.978, 4.309, 4.726], [5.105, 8.568, 5.079], [11.015, 5.376, 8.093], [10.72, 0.768, 8.096], [0.314, 1.608, 5.922]], "Te": [[1.718, 12.62, 0.326], [1.628, 0.928, 3.395], [5.844, 2.153, 7.974], [5.617, 7.745, 11.109], [8.258, 13.551, 11.009], [8.774, 2.947, 10.269], [1.434, 1.813, 14.198], [8.74, 3.135, 13.616], [11.555, 11.191, 6.764], [3.593, 3.643, 5.241], [13.774, 8.178, 8.841], [13.316, 1.783, 8.709], [9.617, 8.056, 4.846], [11.221, 0.161, 5.376], [5.525, 12.092, 13.508], [11.347, 12.277, 10.098], [0.346, 10.794, 11.213], [5.197, 3.58, 0.623], [7.105, 6.093, 7.662], [2.364, 13.662, 11.389], [10.32, 0.168, 1.522], [2.034, 2.961, 9.937], [7.573, 1.902, 3.995], [3.158, 9.412, 13.597], [4.856, 11.529, 5.374], [4.804, 11.317, 9.696], [0.126, 4.747, 3.537], [2.611, 7.827, 3.983], [13.02, 13.847, 13.426], [6.489, 6.061, 3.54], [11.099, 6.226, 12.48], [13.027, 9.912, 0.056], [2.591, 14.295, 7.404], [8.444, 12.535, 3.856], [5.308, 1.474, 12.169], [7.668, 13.672, 7.204], [3.607, 8.299, 7.599], [4.766, 14.295, 2.089], [9.144, 9.769, 13.202], [9.513, 8.952, 9.288]]}}, "run_times": ["melt and quench on a learned NEP in LAMMPS, and an anneal on PET-MAD-S 1.6, 6 runs (100 atoms): 1,384 to 1,817 s each on 4 vCPUs (AMD EPYC).", "r²SCAN+rVV10 relaxation in VASP, 6 runs (100 atoms): 743 to 1,657 s each on 16 vCPUs (AMD EPYC, Intel Xeon).", "r²SCAN response to a field in VASP, with no result, 3 runs: 110 to 3,873 s each on 16 vCPUs (AMD EPYC, Intel Xeon).", "r²SCAN+rVV10 elastic constants in VASP, 6 runs (100 atoms): 974 to 1,544 s each on 16 vCPUs (AMD EPYC, Intel Xeon).", "HSE06 levels in VASP, 4 runs (100 atoms): 202 to 241 s each on 16 vCPUs (AMD EPYC).", "r²SCAN optical spectrum in VASP, 4 runs (100 atoms): 535 to 973 s each on 16 vCPUs (AMD EPYC).", "r²SCAN response to a field in VASP (100 atoms): 7,754 s on 16 vCPUs (AMD EPYC).", "r²SCAN+rVV10 force constants in VASP (100 atoms): 814 s on 16 vCPUs (AMD EPYC)."]}